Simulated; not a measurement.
{"formula": "Ba3ThSe7", "space_group": "Imm2", "property": "relaxed structure and ground state", "method": {"name": "vdW-DF3-opt2", "program": "VASP 6.6.1", "in_general": "The crystal is relaxed with density functional theory in VASP, a plane-wave PAW code, using vdW-DF3-opt2, a nonlocal van der Waals functional, with spin. DFT starts from a learned potential's guess (PET-MAD or PET-OMat) where that lies near the starting structure, and from the starting structure too where the guess goes far. A few collinear magnetic orders are tried wherever a moment survives, and the relaxation keeps the starting symmetry unless such an order lowers it. All this is at 0 K, for perfectly ordered crystals, without zero-point energy, spin–orbit coupling or a Hubbard U. VASP gives the energies, forces and stresses, and our own optimiser moves the atoms and the cell, with the stress corrected for the finite cutoff."}, "notes": ["Thorium has no stable isotope, so this crystal is radioactive."], "values": {"volume_Å3_per_atom": 31.14, "density_g_per_cm3": 5.8, "formation_energy_eV_per_atom": -1.693, "band_gap_eV": 0.72, "least_direct_gap_eV": 0.73, "magnetic_order": "none"}, "structure": {"cell": {"a": 5.803, "b": 12.437, "c": 9.491}, "sites": [["Ba", "2a", 0, 0, 0], ["Ba", "4d", 0, 0.2608, 0.2897], ["Th", "2b", 0, 0.5, 0.9059], ["Se", "2a", 0, 0, 0.3497], ["Se", "4c", 0.2913, 0, 0.6974], ["Se", "4d", 0, 0.2654, 0.9459], ["Se", "4d", 0, 0.4027, 0.6107]], "relaxed_in": "vdW-DF3-opt2", "starting_structure": "a calculated one from the Materials Project", "before_relaxation": {"space_group": "Imm2", "cell": {"a": 5.867, "b": 12.618, "c": 9.625}, "sites": [["Ba", "2a", 0, 0, 0], ["Ba", "4d", 0, 0.2606, 0.2925], ["Th", "2b", 0, 0.5, 0.9085], ["Se", "2a", 0, 0, 0.35], ["Se", "4c", 0.2969, 0, 0.6985], ["Se", "4d", 0, 0.268, 0.9487], ["Se", "4d", 0, 0.4057, 0.614]]}}, "notes_on_the_results": {"notes": ["Relaxed Ba₃ThSe₇: space group Imm2, 11 atoms in the primitive cell, 31.14 Å³ per atom, 5.80 g/cm³", "Neighbours: Ba1 has 9 Se at 3.31 to 3.34 Å. Ba2 has 9 Se at 3.26 to 3.93 Å. Th has 8 Se at 2.94 to 3.05 Å. Se1 has 2 Th at 2.95 Å (159° apart) and 3 Ba (2 at 3.29 and 1 at 3.32 Å). Se2 has 1 Se at 2.42 Å, 1 Th at 3.02 Å and 3 Ba at 3.33 Å. Se3 has 1 Th at 2.94 Å and 4 Ba (1 at 3.26, 2 at 3.27 and 1 at 3.34 Å). Se4 has 1 Se at 2.42 Å, 1 Th at 3.05 Å and 5 Ba (2 at 3.31, 1 at 3.52 and 2 at 3.93 Å).", "Formation energy: −1.693 eV per atom, from bcc Ba (space group Im-3m), fcc Th (space group Fm-3m) and trigonal Se (space group P3_121).", "Magnetism: no moments survive from a start with parallel spins.", "Band gap (vdW-DF3-opt2): 0.72 eV, indirect, from a point near k = (0.54, 0, 0) to the zone-boundary point k = (0.5, 0.5, 0). At their nearest, the two edges' k-points lie 0.26 Å⁻¹ apart. The least direct gap is 0.73 eV, at a point near k = (0.5, 0.06, 0). Here k is in the reciprocal axes of the conventional cell."]}, "run_times": {"this_calculation": ["VASP, vdW-DF3-opt2 single point, 2 runs (11 atoms): 76 s (3×3×3 k-mesh, spin-polarised, light settings) and 88 s (72 k-points) on 16 vCPUs.", "The learned potential PET-OMat, finite-difference Hessian to precondition DFT's relaxation, 2 runs (11 atoms): 10 to 12 s each on 4 vCPUs (Intel Xeon).", "VASP, vdW-DF3-opt2 relaxation, 2 runs (11 atoms): 3.0 min (3×3×3 k-mesh, 4 steps) and 3.5 min (72 k-points, 3 steps) on 16 vCPUs (AMD EPYC).", "VASP, vdW-DF3-opt2 single point with band energies (11 atoms, 72 k-points, bands at 132 k-points): 4.0 min on 16 vCPUs (AMD EPYC).", "Together these used 3.5 vCPU-hours."]}}